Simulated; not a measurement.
{"material": "Hf0.5Zr0.5O2 with Ti on 6.25% of the cation sites, as a (001) film at 0% biaxial strain", "wanted": "its permittivity, stiffness and piezoelectric constants", "series": ["Hf0.5Zr0.5O2 with 2 X on cation sites, in a cell of 32 formula units, as a (001) film at 0% strain: the element X changes", "Fluorite oxides with 2 Ti on cation sites, in a cell of 32 formula units, as a (001) film at 0% strain: the host changes", "Hf0.5Zr0.5O2 with n Ti on cation sites, in a cell of 32 formula units, as a (001) film at 0% strain: the number n changes", "Hf0.5Zr0.5O2 with 2 Ti on cation sites, in a cell of 32 formula units, as a (001) film: the strain changes"], "method": "Plane-wave PAW DFT in our DFT code, at 0 K, in a neutral periodic cell of 32 formula units, Hf15Zr15Ti2O64, with a smooth cutoff centred at 570 eV (510 in HSE06). Structures were searched with the learned potential PET-MAD, and relaxed on the forces of r²SCAN+rVV10. The cations are in one fixed quasi-random arrangement. The search for the tetragonal phase leans against forms in which Hf and Zr lose their eighth bond, so such a form can lie lower. The film is a bulk cell with no surfaces, whose plane is held at this strain from the same composition's stress-free polar phase (positive is tensile). It can stretch and shear out of that plane. The other phases are clamped to that plane, each in the lowest of the orientations that fit it best. One that wasn't found may last in an orientation that fits less well. Values in r²SCAN, PBEsol and LDA are each relaxed again in that functional, on its own lattice. Gaps are between the last filled and the first empty level on four k-points that include Γ, after a search for lower electronic states, and HSE06's are on the r²SCAN+rVV10 structures. Optical permittivities and Born charges are by perturbation theory, on k-points that our DFT code refines. The ions' harmonic response, the stiffness and the Berry phases are by finite differences on the k-point (¼, ¼, ¼).", "definitions": "Permittivities are relative and at fixed strain, stiffnesses are at fixed field, and piezoelectric constants are the proper ones. All are those of one domain, with no part from moving walls, hopping defects or a change of phase. Axes 1, 2 and 3 are x, y and z, which lie along or near each cell's a, b and c. In the polar phase a is the long axis, and c points along the polarisation as counted from the fluorite structure. The tetragonal phase has a cell like the fluorite's, and its fourfold axis is that of its largest shift, which is usually a. d33f is along the normal of the film, with the plane across it clamped. A mean is a third of the trace. Stiffnesses are the slopes of the stress in the strained state, and C13 is that of σ3. The effective polar frequency is that at which one vibration with all the Born charges' strength would give the ions' part of the permittivity. The shifts are means along axis 3, for a field or a strain along it, and linearity is tested only there. Coordinations are Hoppe's effective ones.", "known_errors": ["Mean errors of r²SCAN+rVV10 against measurements at room temperature, with marks that were set beforehand: monoclinic and polar fluorites' static permittivity, 17% on 4 values (mark 25%); bulk yttria-stabilised zirconia's static permittivity, 21% on 4 values (mark 20%) and 44% on 1 change with doping, which misses; doped tetragonal and cubic films' static permittivity, 41% on 6 values (mark 25%), which misses; yttria-stabilised zirconia's optical permittivity, 9% on 1 value (mark 10%).", "For HfO2 and its alloys alone, the sizes were off by these amounts: static permittivity −31 to +145% (8 values).", "For ZrO2 and its alloys alone, the sizes were off by these amounts: static permittivity −11 to +27% (6 values); optical permittivity +9% (1 value).", "Laboratories differ by up to about half on these permittivities. Stiffnesses, piezoelectric constants, strained films and uncompensated vacancies weren't checked against measurements.", "Against denser k-meshes, in one or two doped cells, the semilocal permittivities, stiffnesses and e33 moved by 0.2% at most, and the shears' e by under 2%, but the one k-point splits tetragonal HfO2's two equal principal values by up to 6%.", "In 16 polar cells VASP, along our DFT code's patterns of shifts, differed on average by 2.9% in the ions' part of ε33, 3.7% in e33 and 0.6% in C33.", "In 3 doped hafnias, the standard deviation between two or three quasi-random arrangements was 0 to 2% in the monoclinic phase's mean static permittivity, 1 to 5% in the polar one's, 18 to 39% in the tetragonal one's and 7 to 43% in e33.", "In 5 doped zirconias, the standard deviation between two or three quasi-random arrangements was 0 to 1% in the monoclinic phase's mean static permittivity, 1 to 10% in the polar one's, 2 to 7% in the tetragonal one's and 3 to 32% in e33."], "doubts": ["Some of these results are doubtful; see the notes after them."], "phases": {"polar orthorhombic (Pca2₁)": {"mean_static_permittivity": {"r²SCAN+rVV10": 25.3, "r²SCAN": 26.3, "PBEsol": 26.7, "LDA": 24.6}, "static_permittivity_normal_to_the_film": {"r²SCAN+rVV10": 26.6, "r²SCAN": 28.2, "PBEsol": 27.3, "LDA": 24.7}, "static_permittivity_11_22_33": {"r²SCAN+rVV10": [21.7, 27.5, 26.6], "r²SCAN": [22.2, 28.6, 28.2], "PBEsol": [23.2, 29.7, 27.3], "LDA": [21.7, 27.4, 24.7]}, "mean_optical_permittivity": {"r²SCAN+rVV10": 5.02, "r²SCAN": 4.98, "PBEsol": 5.47, "LDA": 5.48}, "e33_C_per_m2": {"r²SCAN+rVV10": -1.81, "r²SCAN": -1.86, "PBEsol": -1.69, "LDA": -1.7}, "e31_C_per_m2": {"r²SCAN+rVV10": -2.47, "r²SCAN": -3.11, "PBEsol": -2.3, "LDA": -1.62}, "e32_C_per_m2": {"r²SCAN+rVV10": -2.08, "r²SCAN": -2.25, "PBEsol": -1.96, "LDA": -1.71}, "e15_C_per_m2": {"r²SCAN+rVV10": -0.44, "r²SCAN": -0.55, "PBEsol": -0.43, "LDA": -0.28}, "e24_C_per_m2": {"r²SCAN+rVV10": 0.67, "r²SCAN": 0.6, "PBEsol": 0.73, "LDA": 0.8}, "d33f_pm_per_V": {"r²SCAN+rVV10": -4.77, "r²SCAN": -4.98, "PBEsol": -4.61, "LDA": -4.44}, "C11_C22_C33_GPa": {"r²SCAN+rVV10": [347, 390, 381], "r²SCAN": [294, 381, 377], "PBEsol": [339, 376, 367], "LDA": [398, 401, 384]}, "C23_C13_C12_GPa": {"r²SCAN+rVV10": [120, 91, 127], "r²SCAN": [113, 70, 102], "PBEsol": [119, 95, 128], "LDA": [132, 121, 159]}, "C44_C55_C66_GPa": {"r²SCAN+rVV10": [90, 85, 129], "r²SCAN": [87, 74, 121], "PBEsol": [83, 80, 123], "LDA": [89, 93, 135]}, "gap_eV": {"r²SCAN+rVV10": 3.4, "r²SCAN": 3.4, "PBEsol": 3.02, "LDA": 3.04, "HSE06": 4.68}, "lattice_constants_A": {"r²SCAN+rVV10": [5.243, 5.019, 5.049], "r²SCAN": [5.265, 5.031, 5.065], "PBEsol": [5.234, 5.014, 5.042], "LDA": [5.185, 4.976, 4.998]}, "what_explains_them_in_r²SCAN+rVV10": {"angles_deg": [90.2, 90.0, 90.0], "volume_per_cation_site_A3": 33.21, "density_g_per_cm3": 8.07, "by_element": {"Ti": {"coordination": 5.9, "bond_A": 2.014, "bader_charge_e": 2.36, "mean_born_charge_e": 5.24, "shift_against_O_pm_per_MV_per_cm": 1.26, "shift_against_O_pm_per_percent_of_strain": -2.08}, "Hf": {"coordination": 6.8, "bond_A": 2.13, "bader_charge_e": 2.73, "mean_born_charge_e": 5.27, "shift_against_O_pm_per_MV_per_cm": 0.8, "shift_against_O_pm_per_percent_of_strain": -1.16}, "Zr": {"coordination": 6.7, "bond_A": 2.143, "bader_charge_e": 2.69, "mean_born_charge_e": 5.35, "shift_against_O_pm_per_MV_per_cm": 0.87, "shift_against_O_pm_per_percent_of_strain": -1.21}, "O": {"coordination": 3.4, "bond_A": 2.126, "bader_charge_e": -1.34, "mean_born_charge_e": -2.65}}, "mean_stress_in_the_plane_GPa": 0.0, "anions'_mean_polar_shift_A": 0.283, "effective_polar_frequency_per_cm": 298, "ions'_part_of_the_permittivity_33": {"linear": 21.6, "between fields of ±1 MV/cm": 21.6}, "with_the_ions_clamped": {"e33_C_per_m2": 0.65, "C33_GPa": 440}, "ions'_part_of_e33_C_per_m2": {"linear": -2.47, "between strains of ±0.5%": -2.47}}}, "tetragonal (P4₂/nmc)": {"orientation": "It has its fourfold axis in the film's plane.", "mean_static_permittivity": {"r²SCAN+rVV10": 53.1, "r²SCAN": 42.2, "PBEsol": 55.2, "LDA": 48.2}, "static_permittivity_normal_to_the_film": {"r²SCAN+rVV10": 79.0, "r²SCAN": 57.9, "PBEsol": 80.9, "LDA": 66.4}, "static_permittivity's_principal_values": {"r²SCAN+rVV10": [18.1, 59.6, 81.5], "r²SCAN": [18.2, 50.1, 58.4], "PBEsol": [19.3, 60.9, 85.3], "LDA": [19.3, 49.4, 76.1]}, "mean_optical_permittivity": {"r²SCAN+rVV10": 4.97, "r²SCAN": 4.92, "PBEsol": 5.42, "LDA": 5.44}, "gap_eV": {"r²SCAN+rVV10": 3.88, "r²SCAN": 3.92, "PBEsol": 3.45, "LDA": 3.44, "HSE06": 5.17}, "lattice_constants_A": {"r²SCAN+rVV10": [5.243, 5.019, 5.065], "r²SCAN": [5.265, 5.031, 5.083], "PBEsol": [5.234, 5.014, 5.058], "LDA": [5.185, 4.976, 5.012]}, "share_of_Hf_and_Zr_with_eight_bonds_of_those_that_vacancies_allow": {"r²SCAN+rVV10": 0.77, "r²SCAN": 0.57, "PBEsol": 0.73, "LDA": 0.87}, "what_explains_them_in_r²SCAN+rVV10": {"angles_deg": [91.2, 88.6, 90.0], "volume_per_cation_site_A3": 33.3, "density_g_per_cm3": 8.049, "by_element": {"Ti": {"coordination": 4.6, "bond_A": 1.906, "bader_charge_e": 2.34, "mean_born_charge_e": 5.17, "shift_against_O_pm_per_MV_per_cm": 3.29}, "Hf": {"coordination": 6.2, "bond_A": 2.117, "bader_charge_e": 2.73, "mean_born_charge_e": 5.31, "shift_against_O_pm_per_MV_per_cm": 3.45}, "Zr": {"coordination": 6.5, "bond_A": 2.144, "bader_charge_e": 2.7, "mean_born_charge_e": 5.39, "shift_against_O_pm_per_MV_per_cm": 3.53}, "O": {"coordination": 3.1, "bond_A": 2.113, "bader_charge_e": -1.35, "mean_born_charge_e": -2.67}}, "mean_stress_in_the_plane_GPa": -0.9, "anions'_mean_tetragonal_shift_along_a_b_c_A": [0.31, 0.0, 0.02], "effective_polar_frequency_per_cm": 193, "ions'_part_of_the_permittivity_33": {"linear": 73.8, "between fields of ±1 MV/cm": 82.8}}}, "monoclinic (P2₁/c)": {"orientation": "It has its long axis (when stress-free) along the film's normal and its twofold axis in the film's plane.", "mean_static_permittivity": {"r²SCAN+rVV10": 19.8, "r²SCAN": 20.3, "PBEsol": 20.7, "LDA": 19.6}, "static_permittivity_normal_to_the_film": {"r²SCAN+rVV10": 16.3, "r²SCAN": 16.7, "PBEsol": 16.9, "LDA": 15.9}, "static_permittivity's_principal_values": {"r²SCAN+rVV10": [15.8, 21.5, 22.3], "r²SCAN": [16.2, 22.2, 22.6], "PBEsol": [16.4, 22.3, 23.3], "LDA": [15.6, 20.9, 22.2]}, "mean_optical_permittivity": {"r²SCAN+rVV10": 4.89, "r²SCAN": 4.85, "PBEsol": 5.29, "LDA": 5.31}, "gap_eV": {"r²SCAN+rVV10": 3.47, "r²SCAN": 3.44, "PBEsol": 3.07, "LDA": 3.1, "HSE06": 4.73}, "lattice_constants_A": {"r²SCAN+rVV10": [5.243, 5.019, 5.242], "r²SCAN": [5.265, 5.031, 5.275], "PBEsol": [5.234, 5.014, 5.253], "LDA": [5.185, 4.976, 5.203]}, "what_explains_them_in_r²SCAN+rVV10": {"angles_deg": [98.6, 90.0, 90.0], "volume_per_cation_site_A3": 34.09, "density_g_per_cm3": 7.862, "by_element": {"Ti": {"coordination": 5.9, "bond_A": 2.016, "bader_charge_e": 2.35, "mean_born_charge_e": 5.12, "shift_against_O_pm_per_MV_per_cm": 0.64}, "Hf": {"coordination": 6.8, "bond_A": 2.127, "bader_charge_e": 2.72, "mean_born_charge_e": 5.21, "shift_against_O_pm_per_MV_per_cm": 0.42}, "Zr": {"coordination": 6.7, "bond_A": 2.137, "bader_charge_e": 2.68, "mean_born_charge_e": 5.28, "shift_against_O_pm_per_MV_per_cm": 0.45}, "O": {"coordination": 3.4, "bond_A": 2.124, "bader_charge_e": -1.34, "mean_born_charge_e": -2.62}}, "mean_stress_in_the_plane_GPa": -0.3, "effective_polar_frequency_per_cm": 341, "ions'_part_of_the_permittivity_33": {"linear": 11.6, "between fields of ±1 MV/cm": 11.6}}}}, "r²SCAN+rVV10_structure_of_the_polar_phase": {"cell_A": [[10.486, 0.0, 0.0], [0.0, 10.037, 0.0], [-0.006, -0.027, 10.099]], "fractional_positions": {"Ti": "0.9797 0.9966 0.9982; 0.7699 0.4962 0.7460", "Hf": "0.9835 0.9903 0.5004; 0.0170 0.7608 0.2490; 0.9842 0.4918 0.5011; 0.0131 0.2582 0.7485; 0.7344 0.7576 0.4998; 0.7354 0.2618 0.5044; 0.5148 0.7548 0.7470; 0.5166 0.7572 0.2499; 0.4838 0.4898 0.0007; 0.4843 0.4916 0.5009; 0.5169 0.2612 0.7512; 0.2665 0.9888 0.2502; 0.2324 0.7603 0.0021; 0.2334 0.7588 0.5007; 0.2343 0.2547 0.9974", "Zr": "0.0141 0.7606 0.7529; 0.9829 0.4907 0.9974; 0.0155 0.2564 0.2506; 0.7660 0.9906 0.7513; 0.7674 0.9923 0.2478; 0.7370 0.7566 0.9995; 0.7667 0.4910 0.2520; 0.7339 0.2603 0.9978; 0.4854 0.9896 0.9992; 0.4856 0.9912 0.5010; 0.5166 0.2581 0.2520; 0.2645 0.9914 0.7525; 0.2644 0.4920 0.7506; 0.2650 0.4910 0.2488; 0.2346 0.2575 0.5003", "O": "0.8655 0.8550 0.8735; 0.8830 0.8545 0.6225; 0.8669 0.8537 0.3727; 0.8911 0.8603 0.1193; 0.9297 0.5876 0.8151; 0.8147 0.5876 0.5745; 0.9345 0.5909 0.3223; 0.8176 0.5901 0.0722; 0.8592 0.3614 0.8674; 0.8839 0.3566 0.6241; 0.8676 0.3540 0.3751; 0.8846 0.3523 0.1214; 0.9354 0.0896 0.8273; 0.8184 0.0915 0.5723; 0.9354 0.0880 0.3212; 0.8200 0.0861 0.0633; 0.6152 0.8854 0.8728; 0.6344 0.8931 0.6245; 0.6173 0.8932 0.3742; 0.6363 0.8910 0.1240; 0.6869 0.6461 0.8118; 0.5652 0.6622 0.5654; 0.6844 0.6599 0.3200; 0.5670 0.6584 0.0684; 0.6128 0.3916 0.8780; 0.6388 0.3997 0.6321; 0.6179 0.3944 0.3798; 0.6333 0.3948 0.1268; 0.6818 0.1577 0.8195; 0.5673 0.1638 0.5694; 0.6870 0.1609 0.3213; 0.5693 0.1570 0.0718; 0.3643 0.8531 0.8749; 0.3833 0.8532 0.6256; 0.3670 0.8531 0.3750; 0.3852 0.8540 0.1252; 0.4342 0.5884 0.8191; 0.3166 0.5897 0.5688; 0.4355 0.5878 0.3185; 0.3154 0.5891 0.0677; 0.3641 0.3544 0.8752; 0.3855 0.3558 0.6253; 0.3669 0.3558 0.3754; 0.3841 0.3529 0.1235; 0.4348 0.0898 0.8190; 0.3161 0.0876 0.5681; 0.4349 0.0877 0.3186; 0.3160 0.0876 0.0684; 0.1104 0.8992 0.8827; 0.1323 0.8943 0.6272; 0.1173 0.8951 0.3772; 0.1364 0.8912 0.1287; 0.1813 0.6614 0.8220; 0.0671 0.6599 0.5698; 0.1843 0.6611 0.3197; 0.0667 0.6568 0.0714; 0.1130 0.3915 0.8736; 0.1325 0.3941 0.6243; 0.1156 0.3945 0.3745; 0.1340 0.3858 0.1225; 0.1846 0.1633 0.8150; 0.0654 0.1591 0.5698; 0.1847 0.1595 0.3164; 0.0637 0.1453 0.0629"}}, "notes_on_the_results": {"doubts": ["In r²SCAN+rVV10, r²SCAN and PBEsol the tetragonal cell has distorted with the cell's own period, and only 57 to 77% of the Hf and Zr that could have eight bonds keep them. That can halve its permittivity."]}, "run_times": ["one phase's search with PET-MAD, and its r²SCAN+rVV10 relaxations in our DFT code, 3 runs (96 atoms): 216 to 412 s each on 4 vCPUs (AMD EPYC).", "one phase's search with PET-MAD, and its r²SCAN+rVV10 relaxations in our DFT code, 3 runs (96 atoms): 200 to 458 s each on 8 vCPUs (AMD EPYC).", "one phase's r²SCAN+rVV10 relaxations in our DFT code as a clamped film, with starts and steps from PET-MAD, 3 runs (96 atoms): 175 to 428 s each on 8 vCPUs (Intel Xeon).", "r²SCAN+rVV10 relaxations and responses to fields and strains, for 3 phases, in our DFT code (96 atoms): 4,092 s on 16 vCPUs (Intel Xeon).", "the phases relaxed again in r²SCAN, in our DFT code, with steps from PET-MAD (96 atoms): 310 s on 8 vCPUs (Intel Xeon).", "r²SCAN relaxations and responses to fields and strains, for 3 phases, in our DFT code (96 atoms): 2,113 s on 16 vCPUs (Intel Xeon).", "the phases relaxed again in PBEsol, in our DFT code, with steps from PET-MAD (96 atoms): 219 s on 8 vCPUs (Intel Xeon).", "PBEsol relaxations and responses to fields and strains, for 3 phases, in our DFT code (96 atoms): 1,478 s on 16 vCPUs (Intel Xeon).", "the phases relaxed again in LDA, in our DFT code, with steps from PET-MAD (96 atoms): 259 s on 8 vCPUs (Intel Xeon).", "LDA relaxations and responses to fields and strains, for 3 phases, in our DFT code (96 atoms): 919 s on 16 vCPUs (AMD EPYC).", "HSE06 single points in our DFT code, with a search for lower electronic states (96 atoms): 1,032 s on 16 vCPUs (Intel Xeon)."]}